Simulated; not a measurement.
{"formula": "Pb4AtBr7", "space_group": "P3m1", "property": "refractive index and optical absorption", "method": {"name": "r²SCAN with spin–orbit coupling, by independent particles, with the shift that would give HSE06's gap without the coupling, and without excitons, local fields or phonons", "program": "dft", "known_error": "In our tests it missed 15 measured gaps of compounds of Tl, Pb or Bi by 0.4 eV on average, mostly too low, and eight refractive indices were 4% too high."}, "notes": ["Each transition is smeared by 0.1 eV, which limits how well an onset is placed.", "Local fields would lower the index and the absorption most for light polarised perpendicular to its layers. In our tests on four layered semiconductors, that index less the one within the layers was 0.2 to 0.6 too high, so a large birefringence may be half the real one, and a small one many times too small or of the wrong sign.", "In our tests on five halides of Tl or Pb, HSE06's gap with the coupling was 0.4 to 1.0 eV narrower than the measured one.", "The remaining notes are on the crystal's structure and ground state.", "Nearly all the compounds of At from which the hull is built are copies of like elements' compounds, so a missing competing phase is likelier than usual.", "Spin–orbit coupling, left out unless a result names it, is strong in At. In our r²SCAN tests it raised four astatides' formation energies by 0.2 eV per At atom, lowered KAtF₄'s by as much, and narrowed the astatides' gaps by up to 0.9 eV.", "Without spin–orbit coupling, the gap in r²SCAN+rVV10 of a halide of Tl or Pb is typically about 10% too narrow.", "With spin–orbit coupling a gap in r²SCAN+rVV10 is usually too narrow, so it needn't be nearer the real one than the gap without."], "caution": "Some of these results are doubtful; see the notes after them.", "values": {"refractive_index_at_long_wavelengths": 2.38, "electronic_permittivity": 5.65, "refractive_index_at_589_nm": 2.66, "refractive_index_at_589_nm_by_polarisation": {"across c": 2.74, "along c": 2.49}, "birefringence_at_long_wavelengths": 0.131, "birefringence_at_589_nm": 0.257, "abbe_number": null, "onset_of_direct_absorption_at_1_per_μm_eV": 1.9, "onset_above_band_gap_eV": 0.5, "onset_of_direct_absorption_at_10_per_μm_eV": 3.07, "direct_absorption_at_589_nm_per_μm": 2.5, "efficiency_of_an_ideal_solar_cell_0.5_μm_thick_by_direct_absorption_percent": 20.1}, "structure": {"cell": {"a": 4.443, "c": 25.43}, "sites": [["Pb", "1a", 0, 0, 0], ["Pb", "1a", 0, 0, 0.2441], ["Pb", "1b", "1/3", "2/3", 0.4864], ["Pb", "1b", "1/3", "2/3", 0.7569], ["At", "1c", "2/3", "1/3", 0.5674], ["Br", "1a", 0, 0, 0.4219], ["Br", "1a", 0, 0, 0.6917], ["Br", "1b", "1/3", "2/3", 0.179], ["Br", "1b", "1/3", "2/3", 0.935], ["Br", "1c", "2/3", "1/3", 0.0644], ["Br", "1c", "2/3", "1/3", 0.3082], ["Br", "1c", "2/3", "1/3", 0.821]], "relaxed_in": "r²SCAN+rVV10", "starting_structure": "a guess, made by putting other elements into another crystal's structure, with its cell estimated from like compounds, by learned potentials and a fit to DFT's volumes"}, "ground_state": {"method": "r²SCAN+rVV10", "program": "dft", "energy_above_hull_meV_per_atom": 38, "magnetic_order": "none"}, "notes_on_the_results": {"notes": ["Every transition is moved up by 0.39 eV, which without the coupling would make the least direct gap 2.81 eV, as in HSE06. The coupling narrows r²SCAN's least direct gap by 1.40 eV, to 1.02 eV, which the shift makes 1.41 eV. It narrows r²SCAN's band gap by 1.31 eV, and the same change turns the 2.72 eV in HSE06 into 1.40 eV.", "Direct absorption that is under 1 per μm, but can still matter in a thick piece, begins at the least direct gap of 1.41 eV. The absorption at 589 nm is rough: near that height above the edge, a sum on this k-mesh without the coupling is up to 60% off the converged absorption. The absorption that is given below without the coupling is the converged one.", "Some polarisation reaches 1 per μm at 1.87 eV, and at 2.27 eV all of them do, a spread of 0.40 eV. By axis, it is first reached at 1.87 eV across c and 2.27 eV along c.", "Up to 8 eV, the mean ε₂, smoothed by 0.1 eV, has a peak of 7.6 at 5.1 eV.", "Light of 589 nm lies above the direct gap, so the index there is the real part of a complex one, which we haven't tested and which can change fast with the wavelength. The mean index rises by 0.0738 from 656 to 486 nm, for an Abbe number of 22.5, which doesn't count, since the crystal absorbs at or near those wavelengths.", "Sunlight (AM1.5G) offers 32.7 mA/cm² above the band gap of 1.40 eV, of which a film 500 nm thick on a mirror, with no reflection at its front, absorbs 20.0. With only the radiative loss of a perfect absorber with that gap, a film's efficiency would be 20.1%.", "Without the coupling, by the same functional and shift, absorption would reach 1 per μm at 3.30 eV, which is 0.58 eV above its band gap of 2.72 eV; the spread between polarisations would be 0.17 eV; the index at 589 nm would be 2.40; the Abbe number would be 12.1; a film's efficiency would be 3.6%.", "The remaining notes are on the crystal's structure and ground state.", "The crystal's relaxation moved far from the starting structure."]}, "run_times": {"this_property": ["r²SCAN single point, 2 runs (12 atoms): 15 s (25 k-points) and 41 s (144 k-points) on 4 vCPUs (Intel Xeon).", "r²SCAN single point with band energies (12 atoms, 25 k-points, bands at 51 k-points): 20 s on 16 vCPUs (Intel Xeon).", "r²SCAN single point with band energies, 5 runs (12 atoms, 25 k-points): from 20 s (bands at 6 k-points) to 34 s (bands at 31 k-points) on 4 vCPUs (Intel Xeon), summing to 2.4 min.", "HSE06 single point with band energies (12 atoms, 25 k-points, bands at 5 k-points): 64 s on 16 vCPUs (Intel Xeon).", "r²SCAN+SOC single point with band energies (12 atoms, 25 k-points, with a search for the band edges over many further k-points): 4.1 min on 16 vCPUs (Intel Xeon).", "r²SCAN+SOC single point with independent-particle optics (12 atoms, 144 k-points, 3,888-point k-mesh for the optics, 148 empty bands): 71 min on 32 vCPUs (Intel Xeon).", "r²SCAN single point with independent-particle optics (12 atoms, 144 k-points, 3,888-point k-mesh for the optics, 74 empty bands): 14 min on 16 vCPUs (Intel Xeon).", "r²SCAN single point with independent-particle optics (12 atoms, 98 k-points, 74 empty bands, k·p interpolation between the k-points): 13 min on 4 vCPUs (Intel Xeon).", "Together these used 44 vCPU-hours."]}}